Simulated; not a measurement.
{"material": "amorphous Si₇₉Al₁₂Zr₉ oxynitride with 66% N", "nominal_atomic_percent": {"Al": 4.88, "N": 39.16, "O": 20.17, "Si": 32.13, "Zr": 3.66}, "how_its_cells_were_made": "The learned potential PET-MAD-S 1.6 cooled 6 melts of about 100 atoms (starting temperature 3900 to 4300 K) at 86 to 94 K/ps, with its pressure corrected to DFT's, to 45% of their starting temperature, and then to 300 K in a few ps. VASP, in r²SCAN+rVV10 without spin, then relaxed each glass's atoms and volume at 0 K. Springs kept the hot anions from pairing. So fast a quench leaves more disorder than a real glass has, and the composition may really crystallise or unmix.", "cell": "Number 4 of 6. One cell's values scatter about the glass's.", "atoms_in_the_cell": {"Al": 4, "N": 40, "O": 20, "Si": 33, "Zr": 4}, "structure": {"method": "A learned potential's quench, last relaxed in r²SCAN+rVV10 by our DFT code.", "cubic_cell_side_angstrom": 10.476, "positions_angstrom": {"Al": [[8.72, 9.3, 0.3], [2.61, 8.96, 5.77], [2.87, 6.31, 7.4], [0.26, 4.21, 1.32]], "N": [[5.42, 1.35, 7.7], [6.83, 5.1, 4.2], [5.62, 3.81, 7.41], [3.8, 9.53, 2.1], [2.86, 2.97, 8.7], [5.81, 3.68, 2.4], [2.69, 1.71, 1.1], [1.98, 4.31, 0.68], [4.89, 9.5, 9.07], [0.19, 2.75, 6.85], [4.52, 7.13, 7.77], [6.79, 8.95, 7.57], [10.2, 5.69, 0.1], [4.79, 7.33, 0.44], [2.46, 4.65, 6.56], [0.85, 0.37, 10.16], [2.73, 8.6, 10.03], [9.13, 1.85, 4.37], [1.68, 2.78, 4.5], [6.62, 10.46, 4.59], [7.56, 3.11, 0.63], [0.68, 4.54, 8.68], [8.94, 6.69, 4.61], [8.52, 4.46, 8.31], [8.73, 9.72, 8.96], [9.52, 8.42, 6.46], [4.21, 1.15, 3.58], [9.31, 1.84, 9.07], [6.07, 2.73, 4.94], [10.27, 2.45, 1.24], [9.68, 8.22, 1.42], [9.62, 5.19, 2.47], [9.11, 9.54, 3.89], [7.49, 6.43, 1.12], [5.37, 1.05, 0.79], [0.68, 9.63, 8.11], [1.41, 5.65, 4.12], [4.39, 9.39, 6.24], [1.78, 7.63, 6.73], [0.64, 8.16, 3.83]], "O": [[6.37, 5.65, 9.21], [3.91, 4.54, 4.26], [7.94, 2.55, 6.81], [2.17, 0.09, 5.14], [3.61, 2.15, 6.18], [4.57, 3.69, 0.05], [7.04, 1.62, 2.77], [2.92, 0.28, 8.19], [2.43, 7.18, 2.0], [6.11, 7.59, 5.29], [2.63, 6.18, 9.19], [8.54, 0.21, 6.38], [0.71, 0.04, 2.29], [6.98, 8.94, 0.36], [6.1, 8.05, 2.74], [7.25, 6.02, 6.74], [10.06, 6.99, 8.41], [8.46, 0.53, 0.7], [3.25, 7.87, 4.4], [9.76, 4.15, 4.78]], "Si": [[9.67, 8.21, 4.82], [6.37, 2.47, 6.62], [5.46, 4.14, 4.0], [4.41, 10.38, 7.66], [2.88, 1.5, 4.83], [10.47, 2.65, 5.12], [1.02, 1.2, 1.16], [10.12, 0.27, 8.95], [9.19, 6.52, 1.33], [3.37, 8.22, 1.12], [10.32, 9.21, 2.7], [1.57, 3.61, 7.61], [5.89, 1.35, 4.0], [8.9, 2.05, 0.28], [2.38, 4.39, 4.87], [1.96, 9.9, 9.23], [8.36, 0.33, 4.75], [5.54, 8.15, 6.8], [8.35, 9.34, 7.29], [9.19, 2.94, 7.79], [10.13, 5.57, 4.05], [9.76, 5.47, 8.88], [6.86, 4.95, 7.87], [0.36, 8.09, 7.46], [6.26, 2.28, 1.45], [3.05, 3.12, 0.04], [1.49, 5.36, 9.95], [4.21, 2.76, 7.65], [4.24, 7.9, 9.3], [2.0, 7.18, 3.57], [6.34, 7.7, 1.19], [3.98, 0.71, 1.76], [7.31, 6.36, 5.15]], "Zr": [[8.08, 3.49, 3.33], [6.15, 4.87, 0.5], [6.54, 10.44, 9.41], [5.02, 9.15, 3.94]]}}, "density": {"method": "The volume that VASP's r²SCAN+rVV10 gave after the learned potential's quench.", "known_error": "It was 4% from the measured density (root mean square) in 45 oxide glasses and dense films.", "g_per_cm3": 3.29}, "thermal_conductivity": {"method": "Calculated by the harmonic theory of Allen and Feldman, in r²SCAN+rVV10 without spin, by our plane-wave PAW DFT code. That relaxed the cell's atoms again at its volume, to 0.003 eV/Å, and found its force constants by perturbation theory, at 500 eV and Γ. They were interpolated to 4×4×4 wavevectors, with the long-ranged forces of the Born charges. A mode's diffusivity sums its couplings to the others by the heat flux, and we gave that sum's delta function a Gaussian's standard deviation of 1.7 meV, which is four spacings of the lower half of the modes. The modes have Bose–Einstein statistics, and the structure is frozen at every temperature. Anharmonicity, the long free paths of sound waves, any electrons' heat and a film's interfaces are left out.", "known_error": "It usually reads low, and it failed its check on films. For about 55 bulk oxide glasses at room temperature, it gave a median 0.8 of the measured value, and 0.65 to 1.1 for eight in ten. About a quarter of those were measured as diffusivities, which we multiplied by our own heat capacities. For 19 oxide and nitride films the median was 0.8 too, but that range was 0.5 to 1.6, and it predicted the changes between one laboratory's films no better than assuming none. In–Zn and In–Ga–Zn oxides read 0.45 to 0.75, and no oxide of Hf or Zr could be checked. Other temperatures are nearly unchecked, and the cold values can be much lower still, as Si₃N₄'s was at 100 K.", "cautions": ["Some of these results are doubtful; see the notes after them."], "at_300_k_w_per_m_k": 1.19, "along_x_y_and_z_at_300_k_w_per_m_k": [1.25, 1.21, 1.12], "by_temperature_w_per_m_k": {"100 K": 0.448, "150 K": 0.714, "200 K": 0.921, "250 K": 1.08, "300 K": 1.19, "400 K": 1.35, "500 K": 1.45, "600 K": 1.51}, "notes_on_the_results": {"cautions": ["In this cell, halving or doubling the Gaussian changes the value at 100 K by 10%."]}}, "dielectric_response": {"method": "Perturbation theory in r²SCAN+rVV10 by our DFT code, on a shifted 2×2×2 mesh, with the ions' part from the harmonic modes at Γ. One soft mode can dominate that part in a cell.", "known_error": "These weren't themselves checked against measurements. In 356 oxide cells both constants were a median 2% above those of a method in VASP, whose static constant erred by about 25% against measured oxides. That one was 1.6 to 1.8 times too high for five of nine films with much La or Zr, and only 0.4 to 0.6 of the four highest measured constants, those of Nb₂O₅, SrTa₂O₆, LaLuO₃ and a bismuth borate.", "electronic_dielectric_constant": 3.98, "static_dielectric_constant": 10.6, "mean_born_charges_e": {"Al": 2.73, "N": -2.42, "O": -2.14, "Si": 3.34, "Zr": 4.66}}, "run_times": ["r²SCAN+rVV10 relaxation, perturbation theory with a field and Allen–Feldman sums in our DFT code (101 atoms): 426 s on 16 vCPUs (AMD EPYC)."]}